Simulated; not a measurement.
{"formula": "Pd5AuBi4", "space_group": "I4", "property": "electric field gradients and quadrupole couplings", "method": {"name": "r²SCAN", "program": "our DFT code", "known_error": "These runs use's own PAW data, which differ from the ground state's."}, "notes": ["Spin–orbit coupling is left out, which can move the gradients at and beside Au and Bi. In our tests it moved some heavy elements' by next to nothing, and Bi's in Bi₂Se₃ by over half."], "caution": "Some of these results are doubtful; see the notes after them.", "structure": {"cell": {"a": 8.548, "c": 5.729}, "sites": [["Pd", "2a", 0, 0, 0], ["Pd", "8c", 0.0924, 0.2564, 0.7342], ["Au", "2a", 0, 0, 0.4862], ["Bi", "8c", 0.0717, 0.304, 0.2257]], "relaxed_in": "r²SCAN", "starting_structure": "a calculated one from the Alexandria database"}, "values": {"sites": {"Pd1": {"Vzz_1e21_V_per_m2": -6.28, "asymmetry": 0.0, "isotope": "105Pd", "quadrupole_coupling_size_MHz": 100, "highest_NQR_line_MHz": 30.1}, "Pd2": {"Vzz_1e21_V_per_m2": -4.07, "asymmetry": 0.38, "isotope": "105Pd", "quadrupole_coupling_size_MHz": 64.9, "highest_NQR_line_MHz": 19.0}, "Au": {"Vzz_1e21_V_per_m2": -18.4, "asymmetry": 0.0, "isotope": "197Au", "quadrupole_coupling_size_MHz": 243, "highest_NQR_line_MHz": 122}, "Bi": {"Vzz_1e21_V_per_m2": 21.9, "asymmetry": 0.89, "Vzz_axis": "towards a neighbouring Au", "isotope": "209Bi", "quadrupole_coupling_size_MHz": 223, "highest_NQR_line_MHz": 34.7}}}, "ground_state": {"method": "r²SCAN", "program": "our DFT code", "energy_above_hull_meV_per_atom": 98, "magnetic_order": "none"}, "notes_on_the_results": {"notes": ["The gradients are for atoms at rest. Vzz is the tensor's principal value of largest size. A coupling is the size of eQVzz/h, for the isotope's tabulated quadrupole moment Q (Stone, IAEA, INDC(NDS)-0833, 2021, and for Bi arXiv:2503.19488). A site's number counts its element's sites in the structure's order.", "By Löwdin's projections in our DFT code, Bi's p orbital along the axis of Vzz holds 0.98 electrons, and the two across it 1.05 each on average. These counts move charge from anions to cations, so they compare only between sites with like neighbours, and to about 0.03 electron. In our tests an imbalance of under 0.2 electron followed the gradient poorly.", "The gradient at Pd1 and Pd2 is what is left of large parts that cancel. In our repeats of gradients over 0.3 × 10²¹ V/m² that passed our other checks, our DFT code's and VASP's sizes differed by over a quarter at 3 of 36 sites of Pd.", "The gradient at Au is less sure than the known error says. Those of linear gold(I) were 11 to 38% too small, and those of square-planar gold(III) up to 1.9 mm/s off, most of all where the measured one is near zero.", "At Pd1, Pd2 and Au, a coarser mesh of k-points may change the gradient by up to a quarter, or by 0.04 × 10²¹ V/m² where it is small.", "Where the asymmetry is near 1, Vzz's sign and axis say little."]}, "run_times": {"this_property": ["Our DFT code, r²SCAN single point with electric field gradients (10 atoms, 2,048 k-points): 35 s on 16 vCPUs (Intel Xeon).", "Our DFT code, r²SCAN single point with electric field gradients on a coarser k-mesh as a check (10 atoms, 1,215 k-points): 3.4 min on 4 vCPUs (Intel Xeon).", "Our DFT code, r²SCAN single point (10 atoms, 384 k-points): 56 s on 4 vCPUs (Intel Xeon).", "Together these used 27 vCPU-minutes."]}}